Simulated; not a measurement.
{"material": "amorphous Ti₀.₆Mg₀.₄O₁.₆ on 4H-SiC", "family": "amorphous insulators on GaN and silicon carbide", "design": {"channel": "4H-SiC", "host": "Ti", "guest": "Mg", "share": 0.4, "nitrogen": 0}, "what": "one periodic stack of amorphous Ti₀.₆Mg₀.₄O₁.₆ and 4H-SiC(0001), with two interfaces", "formula": "Mg16Ti24C120H24O76Si120", "method": "Quenched from the melt with the learned potential PET-MAD, and partly relaxed in r²SCAN with the channel's inner planes held. The barriers use this stack's line-up, HSE06 edges for the channel, and dielectric-dependent PBE0 edges for the vibrating glass. The channel is two mirrored halves, whose backs are capped with hydrogen and face each other across a gap.", "check_against_measurements": {"summary": "Barriers for holes were compared with 18 photoemission values from three groups, mostly of simple oxides on GaN. A change of insulator within one group's values was 0.63 eV off, against 1.03 eV for predicting no change, but among the metal oxides alone it was hardly better than predicting no change. Barriers for electrons failed the same check (1.6 eV off, no better than no change), and oxynitrides, the interface's own dipole and the other properties are unchecked.", "properties": {"barrier for holes": {"bar": "missed, with an error in a change of 0.63 eV, where 0.5 was allowed and predicting no change gives 1.03", "least_change_taken_as_resolved": "0.65 eV"}}, "failed": {"barrier for electrons": "an error in a change of 1.63 eV, against a bar of 0.50 and 1.60 for predicting no change"}}, "known_limit": "Against 12 measured cases on GaN and SiC, ten of this method's conduction edges were within about 0.8 eV, as often high as low. MgO's was about 3 eV too low, and that of an oxide of Al and Ti 1.5 eV too high. So a change in the barrier for electrons between insulators was no better than predicting none.", "caveats": ["By our own rule, a cell is partly crystallised if its cations' strongest Bragg peak is over half a perfect crystal's. Glassy ones have 0.15 to 0.4 of it, and some lie between.", "The hybrid's gaps of these glasses can miss those of real films by about 2 eV either way. Silica's is 9.9 eV against a measured 8.9 (Afanas'ev and Stesmans, 2000), and MgO's barriers on GaN are 2.3 eV for holes and 0.1 for electrons, against a measured 1.2 and 2.8 (Supardan and colleagues, 2019)."], "quench_ps": 13.8, "partly_crystallised": false, "strongest_bragg_peak_of_the_cations": 0.351, "barriers_ev": {"electrons": -0.296, "holes": 2.342}, "r2scan_gap_at_one_k_point_ev": 1.274, "largest_force_left_ev_angstrom": 0.064, "structure_from_learned_potential": {"lattice_angstrom": [[9.228, 5.328, 0.0], [-9.228, 5.328, 0.0], [0.0, 0.0, 45.082]], "sites_fractional": [["Si", 0.0013, 0.4986, 0.6081], ["Si", 0.1695, 0.8383, 0.6068], ["Si", 0.9961, 0.999, 0.6074], ["Si", 0.1636, 0.3329, 0.6092], ["Si", 0.3361, 0.6705, 0.609], ["Si", 0.3375, 0.1692, 0.6079], ["Si", 0.5002, 0.4973, 0.609], ["Si", 0.6648, 0.8343, 0.6076], ["Si", 0.4998, 0.0002, 0.6076], ["Si", 0.669, 0.3352, 0.6081], ["Si", 0.8375, 0.6649, 0.6075], ["Si", 0.8342, 0.1659, 0.6079], ["C", 0.1674, 0.6676, 0.5948], ["C", 0.336, 0.0029, 0.5931], ["C", 0.1672, 0.1669, 0.5953], ["C", 0.3333, 0.5001, 0.5956], ["C", 0.5001, 0.8346, 0.5934], ["C", 0.5025, 0.3343, 0.5937], ["C", 0.6676, 0.6664, 0.5954], ["C", 0.8317, 0.9999, 0.5933], ["C", 0.6676, 0.1674, 0.5946], ["C", 0.835, 0.4985, 0.5934], ["C", 0.0006, 0.8346, 0.5935], ["C", 0.9995, 0.3324, 0.5937], ["Si", 0.1667, 0.6666, 0.5525], ["Si", 0.334, 0.0006, 0.5518], ["Si", 0.1668, 0.1669, 0.5526], ["Si", 0.3332, 0.4999, 0.5529], ["Si", 0.4999, 0.8335, 0.552], ["Si", 0.5005, 0.3335, 0.5521], ["Si", 0.6666, 0.6664, 0.5526], ["Si", 0.8328, 1.0, 0.5518], ["Si", 0.6668, 0.1668, 0.5523], ["Si", 0.8335, 0.4995, 0.5519], ["Si", 0.0, 0.8336, 0.5519], ["Si", 0.9997, 0.3331, 0.5521], ["C", 0.1667, 0.5, 0.5382], ["C", 0.3333, 0.8333, 0.5382], ["C", 0.1667, 1.0, 0.5382], ["C", 0.3333, 0.3333, 0.5382], ["C", 0.5, 0.6667, 0.5382], ["C", 0.5, 0.1667, 0.5382], ["C", 0.6667, 0.5, 0.5382], ["C", 0.8333, 0.8333, 0.5382], ["C", 0.6667, 1.0, 0.5382], ["C", 0.8333, 0.3333, 0.5382], ["C", 0.0, 0.6667, 0.5382], ["C", 0.0, 0.1667, 0.5382], ["Si", 0.1667, 0.5, 0.4962], ["Si", 0.3333, 0.8333, 0.4962], ["Si", 0.1667, 1.0, 0.4962], ["Si", 0.3333, 0.3333, 0.4962], ["Si", 0.5, 0.6667, 0.4962], ["Si", 0.5, 0.1667, 0.4962], ["Si", 0.6667, 0.5, 0.4962], ["Si", 0.8333, 0.8333, 0.4962], ["Si", 0.6667, 1.0, 0.4962], ["Si", 0.8333, 0.3333, 0.4962], ["Si", 0.0, 0.6667, 0.4962], ["Si", 0.0, 0.1667, 0.4962], ["C", 0.1667, 0.6667, 0.4822], ["C", 0.3333, 0.0, 0.4822], ["C", 0.1667, 0.1667, 0.4822], ["C", 0.3333, 0.5, 0.4822], ["C", 0.5, 0.8333, 0.4822], ["C", 0.5, 0.3333, 0.4822], ["C", 0.6667, 0.6667, 0.4822], ["C", 0.8333, 0.0, 0.4822], ["C", 0.6667, 0.1667, 0.4822], ["C", 0.8333, 0.5, 0.4822], ["C", 0.0, 0.8333, 0.4822], ["C", 0.0, 0.3333, 0.4822], ["Si", 0.1667, 0.6667, 0.4403], ["Si", 0.3333, 0.0, 0.4403], ["Si", 0.1667, 0.1667, 0.4403], ["Si", 0.3333, 0.5, 0.4403], ["Si", 0.5, 0.8333, 0.4403], ["Si", 0.5, 0.3333, 0.4403], ["Si", 0.6667, 0.6667, 0.4403], ["Si", 0.8333, 0.0, 0.4403], ["Si", 0.6667, 0.1667, 0.4403], ["Si", 0.8333, 0.5, 0.4403], ["Si", 0.0, 0.8333, 0.4403], ["Si", 0.0, 0.3333, 0.4403], ["C", 1.0, 0.5, 0.4265], ["C", 0.1667, 0.8333, 0.4265], ["C", 0.0, 0.0, 0.4265], ["C", 0.1667, 0.3333, 0.4265], ["C", 0.3333, 0.6667, 0.4265], ["C", 0.3333, 0.1667, 0.4265], ["C", 0.5, 0.5, 0.4265], ["C", 0.6667, 0.8333, 0.4265], ["C", 0.5, 1.0, 0.4265], ["C", 0.6667, 0.3333, 0.4265], ["C", 0.8333, 0.6667, 0.4265], ["C", 0.8333, 0.1667, 0.4265], ["Si", 1.0, 0.5, 0.3845], ["Si", 0.1667, 0.8333, 0.3845], ["Si", 0.0, 0.0, 0.3845], ["Si", 0.1667, 0.3333, 0.3845], ["Si", 0.3333, 0.6667, 0.3845], ["Si", 0.3333, 0.1667, 0.3845], ["Si", 0.5, 0.5, 0.3845], ["Si", 0.6667, 0.8333, 0.3845], ["Si", 0.5, 1.0, 0.3845], ["Si", 0.6667, 0.3333, 0.3845], ["Si", 0.8333, 0.6667, 0.3845], ["Si", 0.8333, 0.1667, 0.3845], ["C", 0.1667, 0.6667, 0.3705], ["C", 0.3333, 0.0, 0.3705], ["C", 0.1667, 0.1667, 0.3705], ["C", 0.3333, 0.5, 0.3705], ["C", 0.5, 0.8333, 0.3705], ["C", 0.5, 0.3333, 0.3705], ["C", 0.6667, 0.6667, 0.3705], ["C", 0.8333, 0.0, 0.3705], ["C", 0.6667, 0.1667, 0.3705], ["C", 0.8333, 0.5, 0.3705], ["C", 0.0, 0.8333, 0.3705], ["C", 0.0, 0.3333, 0.3705], ["H", 0.1667, 0.6667, 0.3467], ["H", 0.3333, 0.0, 0.3467], ["H", 0.1667, 0.1667, 0.3467], ["H", 0.3333, 0.5, 0.3467], ["H", 0.5, 0.8333, 0.3467], ["H", 0.5, 0.3333, 0.3467], ["H", 0.6667, 0.6667, 0.3467], ["H", 0.8333, 0.0, 0.3467], ["H", 0.6667, 0.1667, 0.3467], ["H", 0.8333, 0.5, 0.3467], ["H", 0.0, 0.8333, 0.3467], ["H", 0.0, 0.3333, 0.3467], ["Si", 0.0003, 0.5048, 0.0011], ["Si", 0.1664, 0.8381, 0.0002], ["Si", 0.9972, 0.9995, 0.9994], ["Si", 0.1652, 0.3345, 0.0006], ["Si", 0.332, 0.6688, 0.9999], ["Si", 0.3321, 0.1666, 0.9994], ["Si", 0.4992, 0.5026, 0.999], ["Si", 0.665, 0.8358, 0.9983], ["Si", 0.4936, 0.0, 0.9982], ["Si", 0.6648, 0.336, 0.0002], ["Si", 0.8345, 0.6682, 0.998], ["Si", 0.8318, 0.1721, 0.0008], ["C", 0.1669, 0.6705, 0.0136], ["C", 0.3323, 0.0025, 0.0145], ["C", 0.1654, 0.1677, 0.0132], ["C", 0.3319, 0.5011, 0.0138], ["C", 0.4987, 0.8354, 0.0128], ["C", 0.4979, 0.3353, 0.0129], ["C", 0.6661, 0.6688, 0.0125], ["C", 0.8315, 0.003, 0.0131], ["C", 0.6627, 0.1667, 0.0132], ["C", 0.832, 0.5013, 0.0142], ["C", 0.9988, 0.8352, 0.0139], ["C", 0.0004, 0.3363, 0.0144], ["Si", 0.1668, 0.6676, 0.0558], ["Si", 0.3333, 0.0005, 0.0559], ["Si", 0.1665, 0.1665, 0.0556], ["Si", 0.3333, 0.5003, 0.0558], ["Si", 0.4999, 0.8339, 0.0552], ["Si", 0.4997, 0.3338, 0.0555], ["Si", 0.6667, 0.6671, 0.055], ["Si", 0.8327, 0.0001, 0.0555], ["Si", 0.6656, 0.1663, 0.0555], ["Si", 0.833, 0.5005, 0.0558], ["Si", 0.9997, 0.8336, 0.0556], ["Si", 0.0002, 0.3338, 0.0562], ["C", 0.1667, 0.5, 0.0697], ["C", 0.3333, 0.8333, 0.0697], ["C", 0.1667, 1.0, 0.0697], ["C", 0.3333, 0.3333, 0.0697], ["C", 0.5, 0.6667, 0.0697], ["C", 0.5, 0.1667, 0.0697], ["C", 0.6667, 0.5, 0.0697], ["C", 0.8333, 0.8333, 0.0697], ["C", 0.6667, 1.0, 0.0697], ["C", 0.8333, 0.3333, 0.0697], ["C", 0.0, 0.6667, 0.0697], ["C", 0.0, 0.1667, 0.0697], ["Si", 0.1667, 0.5, 0.1117], ["Si", 0.3333, 0.8333, 0.1117], ["Si", 0.1667, 1.0, 0.1117], ["Si", 0.3333, 0.3333, 0.1117], ["Si", 0.5, 0.6667, 0.1117], ["Si", 0.5, 0.1667, 0.1117], ["Si", 0.6667, 0.5, 0.1117], ["Si", 0.8333, 0.8333, 0.1117], ["Si", 0.6667, 1.0, 0.1117], ["Si", 0.8333, 0.3333, 0.1117], ["Si", 0.0, 0.6667, 0.1117], ["Si", 0.0, 0.1667, 0.1117], ["C", 0.1667, 0.6667, 0.1257], ["C", 0.3333, 0.0, 0.1257], ["C", 0.1667, 0.1667, 0.1257], ["C", 0.3333, 0.5, 0.1257], ["C", 0.5, 0.8333, 0.1257], ["C", 0.5, 0.3333, 0.1257], ["C", 0.6667, 0.6667, 0.1257], ["C", 0.8333, 0.0, 0.1257], ["C", 0.6667, 0.1667, 0.1257], ["C", 0.8333, 0.5, 0.1257], ["C", 0.0, 0.8333, 0.1257], ["C", 0.0, 0.3333, 0.1257], ["Si", 0.1667, 0.6667, 0.1676], ["Si", 0.3333, 0.0, 0.1676], ["Si", 0.1667, 0.1667, 0.1676], ["Si", 0.3333, 0.5, 0.1676], ["Si", 0.5, 0.8333, 0.1676], ["Si", 0.5, 0.3333, 0.1676], ["Si", 0.6667, 0.6667, 0.1676], ["Si", 0.8333, 0.0, 0.1676], ["Si", 0.6667, 0.1667, 0.1676], ["Si", 0.8333, 0.5, 0.1676], ["Si", 0.0, 0.8333, 0.1676], ["Si", 0.0, 0.3333, 0.1676], ["C", 1.0, 0.5, 0.1814], ["C", 0.1667, 0.8333, 0.1814], ["C", 0.0, 0.0, 0.1814], ["C", 0.1667, 0.3333, 0.1814], ["C", 0.3333, 0.6667, 0.1814], ["C", 0.3333, 0.1667, 0.1814], ["C", 0.5, 0.5, 0.1814], ["C", 0.6667, 0.8333, 0.1814], ["C", 0.5, 1.0, 0.1814], ["C", 0.6667, 0.3333, 0.1814], ["C", 0.8333, 0.6667, 0.1814], ["C", 0.8333, 0.1667, 0.1814], ["Si", 1.0, 0.5, 0.2234], ["Si", 0.1667, 0.8333, 0.2234], ["Si", 0.0, 0.0, 0.2234], ["Si", 0.1667, 0.3333, 0.2234], ["Si", 0.3333, 0.6667, 0.2234], ["Si", 0.3333, 0.1667, 0.2234], ["Si", 0.5, 0.5, 0.2234], ["Si", 0.6667, 0.8333, 0.2234], ["Si", 0.5, 1.0, 0.2234], ["Si", 0.6667, 0.3333, 0.2234], ["Si", 0.8333, 0.6667, 0.2234], ["Si", 0.8333, 0.1667, 0.2234], ["C", 0.1667, 0.6667, 0.2374], ["C", 0.3333, 0.0, 0.2374], ["C", 0.1667, 0.1667, 0.2374], ["C", 0.3333, 0.5, 0.2374], ["C", 0.5, 0.8333, 0.2374], ["C", 0.5, 0.3333, 0.2374], ["C", 0.6667, 0.6667, 0.2374], ["C", 0.8333, 0.0, 0.2374], ["C", 0.6667, 0.1667, 0.2374], ["C", 0.8333, 0.5, 0.2374], ["C", 0.0, 0.8333, 0.2374], ["C", 0.0, 0.3333, 0.2374], ["H", 0.1667, 0.6667, 0.2611], ["H", 0.3333, 0.0, 0.2611], ["H", 0.1667, 0.1667, 0.2611], ["H", 0.3333, 0.5, 0.2611], ["H", 0.5, 0.8333, 0.2611], ["H", 0.5, 0.3333, 0.2611], ["H", 0.6667, 0.6667, 0.2611], ["H", 0.8333, 0.0, 0.2611], ["H", 0.6667, 0.1667, 0.2611], ["H", 0.8333, 0.5, 0.2611], ["H", 0.0, 0.8333, 0.2611], ["H", 0.0, 0.3333, 0.2611], ["O", 0.8334, 0.1575, 0.6447], ["O", 0.4947, 0.0018, 0.6444], ["O", 0.8605, 0.3768, 0.9074], ["Mg", 0.6701, 0.1676, 0.671], ["O", 0.36, 0.5267, 0.8457], ["O", 0.8479, 0.6726, 0.9629], ["O", 0.1824, 0.9813, 0.6931], ["O", 0.6951, 0.6819, 0.8478], ["Mg", 0.9886, 0.8356, 0.9403], ["O", 0.9562, 0.134, 0.7597], ["Ti", 0.7173, 0.8857, 0.9228], ["O", 0.834, 0.8207, 0.9076], ["Mg", 0.5309, 0.52, 0.8294], ["O", 0.5981, 0.8239, 0.8911], ["Mg", 0.354, 0.4947, 0.7124], ["O", 0.996, 0.4991, 0.9644], ["Mg", 0.9834, 0.1137, 0.8044], ["O", 0.8464, 0.0743, 0.9131], ["O", 0.3296, 0.155, 0.9627], ["Ti", 0.017, 0.3268, 0.6746], ["O", 0.5005, 0.4765, 0.6451], ["O", 0.4767, 0.9145, 0.8394], ["O", 0.2082, 0.1909, 0.8626], ["O", 0.831, 0.8285, 0.6907], ["O", 0.179, 0.865, 0.6427], ["O", 0.3266, 0.6548, 0.9632], ["Ti", 0.8101, 0.0668, 0.7327], ["O", 0.5485, 0.2903, 0.7555], ["O", 0.2097, 0.6881, 0.8639], ["O", 0.6767, 0.4671, 0.8081], ["O", 0.5212, 0.6306, 0.7918], ["O", 0.4931, 0.1664, 0.6899], ["Ti", 0.4747, 0.0826, 0.8647], ["Mg", 0.3896, 0.1679, 0.7279], ["Mg", 0.0052, 0.8417, 0.6656], ["O", 0.508, 0.2615, 0.8483], ["O", 0.9676, 0.8566, 0.8542], ["O", 0.6802, 0.1689, 0.8588], ["Mg", 0.8683, 0.6752, 0.8263], ["O", 0.3346, 0.8605, 0.694], ["Ti", 0.8139, 0.9744, 0.6703], ["O", 0.8705, 0.5024, 0.8478], ["O", 0.6589, 0.8455, 0.644], ["O", 0.673, 0.3379, 0.9636], ["Ti", 0.7191, 0.3059, 0.7662], ["Ti", 0.0839, 0.5923, 0.7758], ["O", 0.9787, 0.6742, 0.6948], ["Mg", 0.8457, 0.2011, 0.8832], ["Ti", 0.0662, 0.8911, 0.7787], ["Ti", 0.8088, 0.6852, 0.7169], ["O", 0.8611, 0.6582, 0.643], ["O", 0.8542, 0.3483, 0.6884], ["Mg", 0.3049, 0.1763, 0.8247], ["Mg", 0.4023, 0.674, 0.8773], ["O", 0.865, 0.8145, 0.7921], ["O", 0.1053, 0.4373, 0.7751], ["Mg", 0.5173, 0.4489, 0.7694], ["Ti", 0.1963, 0.3518, 0.8573], ["Mg", 0.9941, 0.1628, 0.944], ["Ti", 0.2651, 0.7913, 0.831], ["O", 0.4698, 0.9958, 0.9623], ["Ti", 0.8609, 0.5098, 0.6717], ["Ti", 0.6699, 0.0304, 0.8249], ["Ti", 0.703, 0.3511, 0.8334], ["Ti", 0.8358, 0.3594, 0.9463], ["O", 0.4731, 0.6853, 0.6984], ["O", 0.3185, 0.514, 0.9065], ["O", 0.1433, 0.411, 0.7038], ["O", 0.6778, 0.6219, 0.7466], ["O", 0.663, 0.8428, 0.962], ["O", 0.675, 0.9359, 0.7938], ["O", 0.164, 0.3353, 0.9627], ["O", 0.4374, 0.0613, 0.9024], ["O", 0.6758, 0.3409, 0.645], ["Mg", 0.1468, 0.9905, 0.8743], ["O", 0.3959, 0.3378, 0.7029], ["O", 0.1615, 0.9527, 0.9148], ["O", 0.98, 0.8014, 0.7405], ["O", 0.1291, 0.3157, 0.8186], ["O", 0.1717, 0.8511, 0.9639], ["O", 0.2424, 0.9717, 0.7504], ["O", 0.8848, 0.4852, 0.7669], ["O", 0.3527, 0.6899, 0.6446], ["O", 0.9698, 0.9844, 0.6435], ["O", 0.4813, 0.4992, 0.9625], ["O", 0.8269, 0.0274, 0.8432], ["Ti", 0.2877, 0.4741, 0.7954], ["O", 0.2636, 0.6603, 0.8035], ["Ti", 0.1657, 0.8302, 0.7213], ["Ti", 0.3202, 0.0085, 0.9399], ["O", 0.9962, 0.4855, 0.6446], ["O", 0.8455, 0.1993, 0.9639], ["O", 0.1332, 0.0572, 0.7976], ["O", 0.7305, 0.1794, 0.7418], ["O", 0.3202, 0.4326, 0.755], ["Ti", 0.4744, 0.8099, 0.6753], ["Mg", 0.0111, 0.5138, 0.877], ["Mg", 0.1081, 0.3184, 0.7433], ["O", 0.6999, 0.5032, 0.6926], ["O", 0.2872, 0.9848, 0.844], ["O", 0.1677, 0.6833, 0.7424], ["O", 0.3577, 0.1759, 0.6443], ["O", 0.9925, 0.0013, 0.9632], ["O", 0.6634, 0.9855, 0.6899], ["Ti", 0.6873, 0.7758, 0.7754], ["O", 0.141, 0.328, 0.6451], ["O", 0.3817, 0.3626, 0.8043], ["Ti", 0.8039, 0.8468, 0.8661], ["O", 0.0869, 0.7563, 0.8032], ["Ti", 0.5114, 0.3546, 0.6731], ["Ti", 0.3331, 0.0073, 0.6694], ["Ti", 0.3271, 0.5026, 0.9452], ["O", 0.0431, 0.3498, 0.8739], ["O", 0.7128, 0.8777, 0.7409], ["O", 0.9349, 0.1363, 0.6969], ["O", 0.7094, 0.2171, 0.8042]]}, "structure_after_r2scan": {"lattice_angstrom": [[9.228, 5.328, 0.0], [-9.228, 5.328, 0.0], [0.0, 0.0, 45.082]], "sites_fractional": [["Si", 0.0025, 0.4979, 0.6076], ["Si", 0.1708, 0.8373, 0.6067], ["Si", 0.9977, 0.9977, 0.607], ["Si", 0.1648, 0.332, 0.6084], ["Si", 0.3374, 0.6693, 0.6089], ["Si", 0.3384, 0.1684, 0.6078], ["Si", 0.5006, 0.4964, 0.6091], ["Si", 0.6657, 0.8333, 0.6076], ["Si", 0.5011, 0.9991, 0.6074], ["Si", 0.6699, 0.3346, 0.6078], ["Si", 0.8385, 0.6643, 0.6076], ["Si", 0.8351, 0.165, 0.6073], ["C", 0.1688, 0.6672, 0.5949], ["C", 0.337, 0.0021, 0.5932], ["C", 0.1682, 0.1659, 0.5951], ["C", 0.3344, 0.4995, 0.5954], ["C", 0.5012, 0.8336, 0.5934], ["C", 0.5031, 0.3338, 0.5937], ["C", 0.6683, 0.6656, 0.5956], ["C", 0.8328, 0.9987, 0.5933], ["C", 0.6683, 0.1667, 0.5945], ["C", 0.8358, 0.4982, 0.5935], ["C", 0.0016, 0.8335, 0.5934], ["C", 0.0004, 0.3319, 0.5934], ["Si", 0.167, 0.6666, 0.5524], ["Si", 0.3342, 0.0006, 0.5517], ["Si", 0.167, 0.1665, 0.5525], ["Si", 0.3335, 0.4999, 0.5528], ["Si", 0.5, 0.8333, 0.5519], ["Si", 0.5006, 0.3334, 0.552], ["Si", 0.6667, 0.6663, 0.5527], ["Si", 0.8329, 0.9997, 0.5517], ["Si", 0.6669, 0.1667, 0.5522], ["Si", 0.8336, 0.4994, 0.5519], ["Si", 0.0001, 0.8333, 0.5518], ["Si", 0.9998, 0.333, 0.5519], ["C", 0.1667, 0.5, 0.5382], ["C", 0.3333, 0.8333, 0.5382], ["C", 0.1667, 1.0, 0.5382], ["C", 0.3333, 0.3333, 0.5382], ["C", 0.5, 0.6667, 0.5382], ["C", 0.5, 0.1667, 0.5382], ["C", 0.6667, 0.5, 0.5382], ["C", 0.8333, 0.8333, 0.5382], ["C", 0.6667, 1.0, 0.5382], ["C", 0.8333, 0.3333, 0.5382], ["C", 0.0, 0.6667, 0.5382], ["C", 0.0, 0.1667, 0.5382], ["Si", 0.1667, 0.5, 0.4962], ["Si", 0.3333, 0.8333, 0.4962], ["Si", 0.1667, 1.0, 0.4962], ["Si", 0.3333, 0.3333, 0.4962], ["Si", 0.5, 0.6667, 0.4962], ["Si", 0.5, 0.1667, 0.4962], ["Si", 0.6667, 0.5, 0.4962], ["Si", 0.8333, 0.8333, 0.4962], ["Si", 0.6667, 1.0, 0.4962], ["Si", 0.8333, 0.3333, 0.4962], ["Si", 0.0, 0.6667, 0.4962], ["Si", 0.0, 0.1667, 0.4962], ["C", 0.1667, 0.6667, 0.4822], ["C", 0.3333, 0.0, 0.4822], ["C", 0.1667, 0.1667, 0.4822], ["C", 0.3333, 0.5, 0.4822], ["C", 0.5, 0.8333, 0.4822], ["C", 0.5, 0.3333, 0.4822], ["C", 0.6667, 0.6667, 0.4822], ["C", 0.8333, 0.0, 0.4822], ["C", 0.6667, 0.1667, 0.4822], ["C", 0.8333, 0.5, 0.4822], ["C", 0.0, 0.8333, 0.4822], ["C", 0.0, 0.3333, 0.4822], ["Si", 0.1667, 0.6667, 0.4403], ["Si", 0.3333, 0.0, 0.4403], ["Si", 0.1667, 0.1667, 0.4403], ["Si", 0.3333, 0.5, 0.4403], ["Si", 0.5, 0.8333, 0.4403], ["Si", 0.5, 0.3333, 0.4403], ["Si", 0.6667, 0.6667, 0.4403], ["Si", 0.8333, 0.0, 0.4403], ["Si", 0.6667, 0.1667, 0.4403], ["Si", 0.8333, 0.5, 0.4403], ["Si", 0.0, 0.8333, 0.4403], ["Si", 0.0, 0.3333, 0.4403], ["C", 1.0, 0.5, 0.4265], ["C", 0.1667, 0.8333, 0.4265], ["C", 0.0, 0.0, 0.4265], ["C", 0.1667, 0.3333, 0.4265], ["C", 0.3333, 0.6667, 0.4265], ["C", 0.3333, 0.1667, 0.4265], ["C", 0.5, 0.5, 0.4265], ["C", 0.6667, 0.8333, 0.4265], ["C", 0.5, 1.0, 0.4265], ["C", 0.6667, 0.3333, 0.4265], ["C", 0.8333, 0.6667, 0.4265], ["C", 0.8333, 0.1667, 0.4265], ["Si", 1.0, 0.5, 0.3845], ["Si", 0.1667, 0.8333, 0.3845], ["Si", 0.0, 0.0, 0.3845], ["Si", 0.1667, 0.3333, 0.3845], ["Si", 0.3333, 0.6667, 0.3845], ["Si", 0.3333, 0.1667, 0.3845], ["Si", 0.5, 0.5, 0.3845], ["Si", 0.6667, 0.8333, 0.3845], ["Si", 0.5, 1.0, 0.3845], ["Si", 0.6667, 0.3333, 0.3845], ["Si", 0.8333, 0.6667, 0.3845], ["Si", 0.8333, 0.1667, 0.3845], ["C", 0.1667, 0.6667, 0.3705], ["C", 0.3333, 0.0, 0.3705], ["C", 0.1667, 0.1667, 0.3705], ["C", 0.3333, 0.5, 0.3705], ["C", 0.5, 0.8333, 0.3705], ["C", 0.5, 0.3333, 0.3705], ["C", 0.6667, 0.6667, 0.3705], ["C", 0.8333, 0.0, 0.3705], ["C", 0.6667, 0.1667, 0.3705], ["C", 0.8333, 0.5, 0.3705], ["C", 0.0, 0.8333, 0.3705], ["C", 0.0, 0.3333, 0.3705], ["H", 0.1667, 0.6667, 0.3467], ["H", 0.3333, 0.0, 0.3467], ["H", 0.1667, 0.1667, 0.3467], ["H", 0.3333, 0.5, 0.3467], ["H", 0.5, 0.8333, 0.3467], ["H", 0.5, 0.3333, 0.3467], ["H", 0.6667, 0.6667, 0.3467], ["H", 0.8333, 0.0, 0.3467], ["H", 0.6667, 0.1667, 0.3467], ["H", 0.8333, 0.5, 0.3467], ["H", 0.0, 0.8333, 0.3467], ["H", 0.0, 0.3333, 0.3467], ["Si", 0.9986, 0.5019, 0.0013], ["Si", 0.166, 0.8357, 0.0006], ["Si", 0.9968, 0.9967, 0.0], ["Si", 0.1634, 0.3313, 0.0014], ["Si", 0.3308, 0.6666, 0.0002], ["Si", 0.3312, 0.1643, 0.9995], ["Si", 0.4987, 0.5005, 0.9993], ["Si", 0.6637, 0.8327, 0.9995], ["Si", 0.4932, 0.998, 0.9986], ["Si", 0.665, 0.334, 0.0002], ["Si", 0.8338, 0.6662, 0.9985], ["Si", 0.8309, 0.1697, 0.0016], ["C", 0.1657, 0.6681, 0.0138], ["C", 0.3318, 0.0007, 0.0146], ["C", 0.1649, 0.1654, 0.0135], ["C", 0.3311, 0.4992, 0.014], ["C", 0.4975, 0.8335, 0.0132], ["C", 0.4977, 0.3332, 0.0129], ["C", 0.6655, 0.6665, 0.013], ["C", 0.831, 0.0009, 0.0134], ["C", 0.6618, 0.1647, 0.0135], ["C", 0.8312, 0.4994, 0.0144], ["C", 0.9985, 0.833, 0.0143], ["C", 0.9994, 0.3346, 0.0148], ["Si", 0.1664, 0.6671, 0.0558], ["Si", 0.3331, 0.0002, 0.0559], ["Si", 0.1665, 0.166, 0.0557], ["Si", 0.3331, 0.4999, 0.0558], ["Si", 0.4994, 0.8335, 0.0554], ["Si", 0.4996, 0.3333, 0.0554], ["Si", 0.6665, 0.6664, 0.0552], ["Si", 0.8327, 0.9998, 0.0556], ["Si", 0.6652, 0.1658, 0.0556], ["Si", 0.8328, 0.5001, 0.0558], ["Si", 0.9997, 0.8332, 0.0557], ["Si", 0.0, 0.3336, 0.0563], ["C", 0.1667, 0.5, 0.0697], ["C", 0.3333, 0.8333, 0.0697], ["C", 0.1667, 1.0, 0.0697], ["C", 0.3333, 0.3333, 0.0697], ["C", 0.5, 0.6667, 0.0697], ["C", 0.5, 0.1667, 0.0697], ["C", 0.6667, 0.5, 0.0697], ["C", 0.8333, 0.8333, 0.0697], ["C", 0.6667, 1.0, 0.0697], ["C", 0.8333, 0.3333, 0.0697], ["C", 0.0, 0.6667, 0.0697], ["C", 0.0, 0.1667, 0.0697], ["Si", 0.1667, 0.5, 0.1117], ["Si", 0.3333, 0.8333, 0.1117], ["Si", 0.1667, 1.0, 0.1117], ["Si", 0.3333, 0.3333, 0.1117], ["Si", 0.5, 0.6667, 0.1117], ["Si", 0.5, 0.1667, 0.1117], ["Si", 0.6667, 0.5, 0.1117], ["Si", 0.8333, 0.8333, 0.1117], ["Si", 0.6667, 1.0, 0.1117], ["Si", 0.8333, 0.3333, 0.1117], ["Si", 0.0, 0.6667, 0.1117], ["Si", 0.0, 0.1667, 0.1117], ["C", 0.1667, 0.6667, 0.1257], ["C", 0.3333, 0.0, 0.1257], ["C", 0.1667, 0.1667, 0.1257], ["C", 0.3333, 0.5, 0.1257], ["C", 0.5, 0.8333, 0.1257], ["C", 0.5, 0.3333, 0.1257], ["C", 0.6667, 0.6667, 0.1257], ["C", 0.8333, 0.0, 0.1257], ["C", 0.6667, 0.1667, 0.1257], ["C", 0.8333, 0.5, 0.1257], ["C", 0.0, 0.8333, 0.1257], ["C", 0.0, 0.3333, 0.1257], ["Si", 0.1667, 0.6667, 0.1676], ["Si", 0.3333, 0.0, 0.1676], ["Si", 0.1667, 0.1667, 0.1676], ["Si", 0.3333, 0.5, 0.1676], ["Si", 0.5, 0.8333, 0.1676], ["Si", 0.5, 0.3333, 0.1676], ["Si", 0.6667, 0.6667, 0.1676], ["Si", 0.8333, 0.0, 0.1676], ["Si", 0.6667, 0.1667, 0.1676], ["Si", 0.8333, 0.5, 0.1676], ["Si", 0.0, 0.8333, 0.1676], ["Si", 0.0, 0.3333, 0.1676], ["C", 1.0, 0.5, 0.1814], ["C", 0.1667, 0.8333, 0.1814], ["C", 0.0, 0.0, 0.1814], ["C", 0.1667, 0.3333, 0.1814], ["C", 0.3333, 0.6667, 0.1814], ["C", 0.3333, 0.1667, 0.1814], ["C", 0.5, 0.5, 0.1814], ["C", 0.6667, 0.8333, 0.1814], ["C", 0.5, 1.0, 0.1814], ["C", 0.6667, 0.3333, 0.1814], ["C", 0.8333, 0.6667, 0.1814], ["C", 0.8333, 0.1667, 0.1814], ["Si", 1.0, 0.5, 0.2234], ["Si", 0.1667, 0.8333, 0.2234], ["Si", 0.0, 0.0, 0.2234], ["Si", 0.1667, 0.3333, 0.2234], ["Si", 0.3333, 0.6667, 0.2234], ["Si", 0.3333, 0.1667, 0.2234], ["Si", 0.5, 0.5, 0.2234], ["Si", 0.6667, 0.8333, 0.2234], ["Si", 0.5, 1.0, 0.2234], ["Si", 0.6667, 0.3333, 0.2234], ["Si", 0.8333, 0.6667, 0.2234], ["Si", 0.8333, 0.1667, 0.2234], ["C", 0.1667, 0.6667, 0.2374], ["C", 0.3333, 0.0, 0.2374], ["C", 0.1667, 0.1667, 0.2374], ["C", 0.3333, 0.5, 0.2374], ["C", 0.5, 0.8333, 0.2374], ["C", 0.5, 0.3333, 0.2374], ["C", 0.6667, 0.6667, 0.2374], ["C", 0.8333, 0.0, 0.2374], ["C", 0.6667, 0.1667, 0.2374], ["C", 0.8333, 0.5, 0.2374], ["C", 0.0, 0.8333, 0.2374], ["C", 0.0, 0.3333, 0.2374], ["H", 0.1667, 0.6667, 0.2611], ["H", 0.3333, 0.0, 0.2611], ["H", 0.1667, 0.1667, 0.2611], ["H", 0.3333, 0.5, 0.2611], ["H", 0.5, 0.8333, 0.2611], ["H", 0.5, 0.3333, 0.2611], ["H", 0.6667, 0.6667, 0.2611], ["H", 0.8333, 0.0, 0.2611], ["H", 0.6667, 0.1667, 0.2611], ["H", 0.8333, 0.5, 0.2611], ["H", 0.0, 0.8333, 0.2611], ["H", 0.0, 0.3333, 0.2611], ["O", 0.8347, 0.1563, 0.6441], ["O", 0.4989, 0.0, 0.6443], ["O", 0.8657, 0.3608, 0.9073], ["Mg", 0.6734, 0.1656, 0.6702], ["O", 0.3529, 0.5003, 0.8466], ["O", 0.8474, 0.6702, 0.9634], ["O", 0.187, 0.9769, 0.6933], ["O", 0.689, 0.652, 0.8504], ["Mg", 0.9915, 0.8316, 0.9411], ["O", 0.9652, 0.1164, 0.7519], ["Ti", 0.7122, 0.8684, 0.9247], ["O", 0.8349, 0.8069, 0.9093], ["Mg", 0.5268, 0.5025, 0.8295], ["O", 0.585, 0.7925, 0.8948], ["Mg", 0.3607, 0.4948, 0.7102], ["O", 0.9928, 0.4936, 0.9645], ["Mg", 0.9833, 0.1026, 0.7949], ["O", 0.8358, 0.0579, 0.9163], ["O", 0.3275, 0.1507, 0.9627], ["Ti", 0.0201, 0.3282, 0.6729], ["O", 0.4997, 0.4751, 0.6453], ["O", 0.4845, 0.8981, 0.8363], ["O", 0.2054, 0.1683, 0.8597], ["O", 0.8393, 0.836, 0.6926], ["O", 0.1815, 0.8635, 0.6426], ["O", 0.3232, 0.6513, 0.9636], ["Ti", 0.7989, 0.0534, 0.7301], ["O", 0.5555, 0.2873, 0.7553], ["O", 0.2127, 0.6697, 0.8624], ["O", 0.6758, 0.4521, 0.8078], ["O", 0.5388, 0.6325, 0.793], ["O", 0.4978, 0.164, 0.6896], ["Ti", 0.4732, 0.0672, 0.8634], ["Mg", 0.3982, 0.1641, 0.7276], ["Mg", 0.0099, 0.8395, 0.6657], ["O", 0.5033, 0.2423, 0.8466], ["O", 0.963, 0.8343, 0.8546], ["O", 0.6821, 0.1571, 0.8582], ["Mg", 0.8618, 0.6546, 0.8271], ["O", 0.3429, 0.8591, 0.6935], ["Ti", 0.8248, 0.9789, 0.6691], ["O", 0.8707, 0.4854, 0.8474], ["O", 0.6611, 0.8461, 0.6442], ["O", 0.6747, 0.3339, 0.9636], ["Ti", 0.7244, 0.3023, 0.767], ["Ti", 0.0882, 0.5759, 0.7744], ["O", 0.9816, 0.6701, 0.6941], ["Mg", 0.839, 0.1764, 0.8845], ["Ti", 0.0689, 0.8707, 0.7785], ["Ti", 0.8176, 0.6836, 0.7159], ["O", 0.8628, 0.6587, 0.6432], ["O", 0.8556, 0.3464, 0.6881], ["Mg", 0.3044, 0.1596, 0.8223], ["Mg", 0.3958, 0.6451, 0.8788], ["O", 0.8731, 0.7861, 0.7918], ["O", 0.1002, 0.4142, 0.7715], ["Mg", 0.529, 0.4492, 0.7689], ["Ti", 0.1856, 0.324, 0.8539], ["Mg", 0.9902, 0.1555, 0.9453], ["Ti", 0.2702, 0.7718, 0.8296], ["O", 0.469, 0.9931, 0.9625], ["Ti", 0.8614, 0.5063, 0.6711], ["Ti", 0.6826, 0.0175, 0.8281], ["Ti", 0.7027, 0.3355, 0.833], ["Ti", 0.8358, 0.3521, 0.9462], ["O", 0.4845, 0.6872, 0.6977], ["O", 0.3022, 0.4952, 0.9084], ["O", 0.151, 0.4145, 0.7014], ["O", 0.6913, 0.6276, 0.7465], ["O", 0.6587, 0.8342, 0.9633], ["O", 0.7606, 0.9646, 0.7986], ["O", 0.1598, 0.3289, 0.9637], ["O", 0.4366, 0.0498, 0.9009], ["O", 0.6771, 0.3397, 0.6449], ["Mg", 0.1459, 0.9702, 0.8731], ["O", 0.3992, 0.3337, 0.7025], ["O", 0.1626, 0.9448, 0.9145], ["O", 0.9905, 0.7967, 0.74], ["O", 0.1215, 0.2917, 0.8149], ["O", 0.1723, 0.8481, 0.9642], ["O", 0.2584, 0.9639, 0.7496], ["O", 0.8887, 0.4815, 0.7674], ["O", 0.3549, 0.6872, 0.6447], ["O", 0.9737, 0.9821, 0.6434], ["O", 0.4803, 0.4957, 0.9628], ["O", 0.7961, 0.9928, 0.8551], ["Ti", 0.2807, 0.4535, 0.7928], ["O", 0.2634, 0.6311, 0.8024], ["Ti", 0.1791, 0.827, 0.7208], ["Ti", 0.3196, 0.0037, 0.9404], ["O", 0.998, 0.4836, 0.6443], ["O", 0.8449, 0.1962, 0.9648], ["O", 0.1322, 0.0413, 0.7954], ["O", 0.7412, 0.1782, 0.7425], ["O", 0.3279, 0.4299, 0.7532], ["Ti", 0.4818, 0.8086, 0.6741], ["Mg", 0.0108, 0.4908, 0.8763], ["Mg", 0.111, 0.3057, 0.7382], ["O", 0.7016, 0.5021, 0.6923], ["O", 0.2874, 0.961, 0.8432], ["O", 0.1714, 0.6725, 0.7415], ["O", 0.3598, 0.174, 0.6444], ["O", 0.9924, 0.9958, 0.9638], ["O", 0.6709, 0.9868, 0.6905], ["Ti", 0.7008, 0.7731, 0.7764], ["O", 0.1436, 0.3254, 0.6444], ["O", 0.3825, 0.3514, 0.8026], ["Ti", 0.7984, 0.8181, 0.8689], ["O", 0.1032, 0.7427, 0.8023], ["Ti", 0.5132, 0.3515, 0.6722], ["Ti", 0.3365, 0.0055, 0.6689], ["Ti", 0.3223, 0.4959, 0.9468], ["O", 0.0337, 0.3209, 0.8712], ["O", 0.6874, 0.8753, 0.7449], ["O", 0.9414, 0.1396, 0.6943], ["O", 0.7156, 0.2093, 0.804]]}, "definitions": "The barrier for holes is the channel's valence edge less the insulator's, and that for electrons is the insulator's conduction edge less the channel's. By our own rule, the glass's valence edge passes over one filled level for every 20 anions, which in oxides usually puts it 0.2 to 0.7 eV under the highest, and with nitrogen can put it further. Its conduction edge passes over up to as many empty levels that are spread over fewer than ten atoms.", "run_times": ["r²SCAN and HSE06 on the channel's crystal (8 atoms): 8 s on 16 vCPUs (Intel Xeon).", "melt, quench and vibrations of the glass with PET-MAD, 6 runs (112 atoms): 1,407 to 3,600 s each on 4 vCPUs (AMD EPYC, Intel Xeon).", "r²SCAN relaxation of the glass in the DFT code, 6 runs (112 atoms): 219 to 742 s each on 16 vCPUs (AMD EPYC, Intel Xeon).", "levels of the glass in the DFT code, once with HSE06 and twice with dielectric-dependent PBE0, 6 runs (112 atoms): 302 to 437 s each on 16 vCPUs (AMD EPYC).", "melt and quench of the insulator on the channel with PET-MAD, 10 runs (284 atoms): 1,394 to 3,606 s each on 16 vCPUs (AMD EPYC).", "r²SCAN relaxation of the stack in the DFT code, 10 runs (380 atoms): 196 to 665 s each on 16 vCPUs (AMD EPYC, Intel Xeon)."]}